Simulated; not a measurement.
{"formula": "Ba3Au2Zn", "space_group": "P4/mmm", "property": "plasma frequency and Fermi velocity", "method": {"name": "r²SCAN", "program": "The DFT code and BoltzTraP2 26.3.1", "known_error": "In our tests on 28 metals, its plasma frequencies missed the measured ones by 13% in the median and were mostly too high, most of all in the magnets Fe and FeSn, at 1.7 and 2.6 times the measured."}, "notes": ["BoltzTraP2 interpolated the bands from 1734 irreducible k-points. The sums over the Fermi surface are at 300 K, without spin–orbit coupling. The plasma frequency is Drude's, unscreened. All electrons are taken to have one mean free path λ, which isn't calculated. Correlations that make electrons heavier are left out."], "structure": {"cell": {"a": 4.01, "c": 12.12}, "sites": [["Ba", "1a", 0, 0, 0], ["Ba", "2g", 0, 0, 0.3276], ["Au", "2h", 0.5, 0.5, 0.1655], ["Zn", "1d", 0.5, 0.5, 0.5]], "relaxed_in": "r²SCAN", "starting_structure": "a guess, made by putting other elements into a structure that a learned potential had relaxed, and scaling its cell"}, "values": {"plasma_frequency_eV": 4.1, "rms_fermi_velocity_1e5_m_per_s": 4.87, "resistivity_times_mean_free_path_1e-16_ohm_m2": 15.4, "lowest_plasma_frequency_eV": 4.01, "highest_plasma_frequency_eV": 4.27, "resistivity_times_mean_free_path_along_best_axis_1e-16_ohm_m2": 14.8, "resistivity_times_mean_free_path_along_worst_axis_1e-16_ohm_m2": 16.8}, "ground_state": {"method": "r²SCAN", "program": "dft", "energy_above_hull_meV_per_atom": 42, "magnetic_order": "none"}, "notes_on_the_results": {"notes": ["The plasma frequency is 4.01 eV in the ab plane and 4.27 along c, with a root mean square of 4.10. On their own k-mesh, these sums have 0.88 states per eV and atom at the Fermi level.", "The resistivity times λ is 14.8 × 10⁻¹⁶ Ω m² in the ab plane and 16.8 along c, with a harmonic mean of 15.4.", "The remaining notes are on the crystal's structure and ground state.", "Another structure of this formula, one from Alexandria in space group Pnma, lies 26 meV per atom below the crystal."]}, "run_times": {"this_property": ["r²SCAN single point with band energies, 2 runs (6 atoms, 256 k-points): 26 s (bands at 50 k-points) and 27 s (bands at 115 k-points) on 4 vCPUs (Intel Xeon).", "r²SCAN single point with band energies, 7 runs (6 atoms, 256 k-points): from 9 s (bands at 270 k-points) to 29 s (bands at 1,734 k-points) on 16 vCPUs, summing to 1.7 min.", "BoltzTraP2, band interpolation and Boltzmann transport, 5 runs (6 atoms): from 7 s (6 bands, 50 irreducible k-points) to 33 s (7 bands, 1,734 irreducible k-points) on 4 vCPUs (AMD EPYC), summing to 69 s.", "Together these used 36 vCPU-minutes."]}}